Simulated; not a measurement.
{"series": "Wet etching of B(OH)₂–OSi(OH)₃, with 1 further water molecule", "what_changes": "the etchant", "about": "These values are gathered from the members' own records, and the series may have further members that aren't given here. A pair of members is compared in the methods that have both. The methods disagree on it if two put it in opposite orders, each by more than any stated margin, and it's otherwise too close to tell if one is within that margin. Signs are counted likewise. A percentage is null where the mean size is within the margin. Agreement between methods doesn't show that they're right.", "quantities": [{"quantity": "the free-energy barrier at 25 °C, in kJ/mol, as the largest rise from the separate reactants, their complex or an intermediate", "methods_and_checks": ["Each cluster is a free molecule, whose name gives the bond that breaks after a dash, or as atoms 1 and 2 of its SMILES, and one step's rate isn't a film's etch rate. The functionals' values are def2-TZVPD single points by PySCF 2.15.1, in SMD water unless another continuum is named, on B3LYP-D4's structures, which a learned potential proposed, and with B3LYP-D4's vibrations. Any CCSD(T) is Psi4 1.11's DLPNO, with MP2's correction to the basis limit and ωB97M-V's solvation. The separate reactants are the cluster alone, and the etchant with its waters, each at 1 mol/L but for water, which is pure. Every method's barrier is along the path whose top is the lowest found by ωB97M-V, though it may start from a minimum beside that path, and every method's highest free energy is on that same path, which needn't be the lowest by the other methods. These calculations missed their check against measurements. ωB97M-V's barriers are 13 kJ/mol (17%) off on average for molecules in water, and order 49 of 53 clearly different pairs rightly, but its differences are about as far off as the measured ones are large. Against films' etch rates it's 27 kJ/mol (30%) off for Si, Ge and their compounds, and 44 (54%) too low for metals' oxides. It orders only 24 of 35 clear pairs of films rightly, and wrongly makes nitride faster than silica in dilute HF, and Ge slower than Si in H₂O₂.", {"for": ["OH⁻", "H₃O⁺ (hydrolysis)", "F⁻", "HF₂⁻"], "about": "The continuum alone hydrates a small ion too weakly, so with few waters the separate reactants lie too high, by tens of kJ/mol where there are none, and the levels above them are too low. The barrier can still be much higher, with so little water to carry a proton or hydrate the group that leaves."}, {"for": ["OH⁻", "H₃O⁺ (hydrolysis)"], "about": "Water's own path also runs in such a bath, so a barrier above water's doesn't mean that this etchant slows the step."}], "members": [{"member": "water", "note": "Associative.", "ωB97M-V": 83.0, "PBE0-D3(BJ)": 77.1, "r²SCAN-D4": 70.7, "LC-ωPBE-D3(BJ)": 79.3, "CCSD(T)": 91.8, "ωB97M-V in C-PCM": 85.8}, {"member": "OH⁻", "note": "Associative.", "ωB97M-V": 47.7, "PBE0-D3(BJ)": 51.6, "r²SCAN-D4": 46.4, "LC-ωPBE-D3(BJ)": 53.9, "CCSD(T)": 50.7, "ωB97M-V in C-PCM": 51.5}, {"member": "H₃O⁺ (hydrolysis)", "note": "Associative.", "ωB97M-V": 73.6, "PBE0-D3(BJ)": 72.7, "r²SCAN-D4": 72.3, "LC-ωPBE-D3(BJ)": 74.2, "CCSD(T)": 79.4, "ωB97M-V in C-PCM": 69.2}, {"member": "HF", "note": "Associative.", "ωB97M-V": 66.5, "PBE0-D3(BJ)": 68.9, "r²SCAN-D4": 60.5, "LC-ωPBE-D3(BJ)": 69.2, "CCSD(T)": 75.0, "ωB97M-V in C-PCM": 76.9}, {"member": "F⁻", "note": "Associative.", "ωB97M-V": 76.8, "PBE0-D3(BJ)": 81.4, "r²SCAN-D4": 75.5, "LC-ωPBE-D3(BJ)": 84.3, "CCSD(T)": 78.8, "ωB97M-V in C-PCM": 83.3}, {"member": "HF₂⁻", "note": "Associative.", "ωB97M-V": 46.4, "PBE0-D3(BJ)": 50.8, "r²SCAN-D4": 45.2, "LC-ωPBE-D3(BJ)": 54.2, "CCSD(T)": 50.3, "ωB97M-V in C-PCM": 47.3}, {"member": "H₃PO₄", "note": "Associative.", "ωB97M-V": 49.8, "PBE0-D3(BJ)": 43.8, "r²SCAN-D4": 40.6, "LC-ωPBE-D3(BJ)": 45.4, "ωB97M-V in C-PCM": 53.8}], "agreement": {"margin": 4.0, "all methods": {"on_each_member's_sign": {"agree": 7, "disagree": 0}, "on_each_pair's_order": {"agree": 13, "disagree": 3, "too_close_to_tell": 5}}, "PBE0-D3(BJ) against ωB97M-V": {"on_each_member's_sign": {"agree": 7, "disagree": 0}, "on_each_pair's_order": {"agree": 15, "disagree": 1, "too_close_to_tell": 5}, "mean_difference": 0.357, "mean_absolute_difference_as_percent_of_the_mean_size": 6.3, "mean_absolute_difference_in_changes_between_members_as_percent_of_their_mean_size": 29.8}, "r²SCAN-D4 against ωB97M-V": {"on_each_member's_sign": {"agree": 7, "disagree": 0}, "on_each_pair's_order": {"agree": 15, "disagree": 1, "too_close_to_tell": 5}, "mean_difference": -4.66, "mean_absolute_difference_as_percent_of_the_mean_size": 7.3, "mean_absolute_difference_in_changes_between_members_as_percent_of_their_mean_size": 28.1}, "LC-ωPBE-D3(BJ) against ωB97M-V": {"on_each_member's_sign": {"agree": 7, "disagree": 0}, "on_each_pair's_order": {"agree": 16, "disagree": 1, "too_close_to_tell": 4}, "mean_difference": 2.39, "mean_absolute_difference_as_percent_of_the_mean_size": 7.4, "mean_absolute_difference_in_changes_between_members_as_percent_of_their_mean_size": 33.7}, "ωB97M-V in C-PCM against ωB97M-V": {"on_each_member's_sign": {"agree": 7, "disagree": 0}, "on_each_pair's_order": {"agree": 15, "disagree": 1, "too_close_to_tell": 5}, "mean_difference": 3.43, "mean_absolute_difference_as_percent_of_the_mean_size": 7.4, "mean_absolute_difference_in_changes_between_members_as_percent_of_their_mean_size": 29.6}, "CCSD(T) against ωB97M-V": {"on_each_member's_sign": {"agree": 6, "disagree": 0}, "on_each_pair's_order": {"agree": 12, "disagree": 0, "too_close_to_tell": 3}, "mean_difference": 5.33, "mean_absolute_difference_as_percent_of_the_mean_size": 8.1, "mean_absolute_difference_in_changes_between_members_as_percent_of_their_mean_size": 18.9}}}, {"quantity": "the path's highest free energy above the separate reactants at 25 °C, in kJ/mol", "methods_and_checks": ["Each cluster is a free molecule, whose name gives the bond that breaks after a dash, or as atoms 1 and 2 of its SMILES, and one step's rate isn't a film's etch rate. The functionals' values are def2-TZVPD single points by PySCF 2.15.1, in SMD water unless another continuum is named, on B3LYP-D4's structures, which a learned potential proposed, and with B3LYP-D4's vibrations. Any CCSD(T) is Psi4 1.11's DLPNO, with MP2's correction to the basis limit and ωB97M-V's solvation. The separate reactants are the cluster alone, and the etchant with its waters, each at 1 mol/L but for water, which is pure. Every method's barrier is along the path whose top is the lowest found by ωB97M-V, though it may start from a minimum beside that path, and every method's highest free energy is on that same path, which needn't be the lowest by the other methods. These calculations missed their check against measurements. ωB97M-V's barriers are 13 kJ/mol (17%) off on average for molecules in water, and order 49 of 53 clearly different pairs rightly, but its differences are about as far off as the measured ones are large. Against films' etch rates it's 27 kJ/mol (30%) off for Si, Ge and their compounds, and 44 (54%) too low for metals' oxides. It orders only 24 of 35 clear pairs of films rightly, and wrongly makes nitride faster than silica in dilute HF, and Ge slower than Si in H₂O₂.", {"for": ["OH⁻", "H₃O⁺ (hydrolysis)", "F⁻", "HF₂⁻"], "about": "The continuum alone hydrates a small ion too weakly, so with few waters the separate reactants lie too high, by tens of kJ/mol where there are none, and the levels above them are too low. The barrier can still be much higher, with so little water to carry a proton or hydrate the group that leaves."}, {"for": ["OH⁻", "H₃O⁺ (hydrolysis)"], "about": "Water's own path also runs in such a bath, so a barrier above water's doesn't mean that this etchant slows the step."}], "members": [{"member": "water", "ωB97M-V": 83.0, "PBE0-D3(BJ)": 77.1, "r²SCAN-D4": 70.7, "LC-ωPBE-D3(BJ)": 79.3, "CCSD(T)": 91.8, "ωB97M-V in C-PCM": 85.8}, {"member": "OH⁻", "ωB97M-V": -5.1, "PBE0-D3(BJ)": 0.2, "r²SCAN-D4": -7.0, "LC-ωPBE-D3(BJ)": 2.1, "CCSD(T)": -1.4, "ωB97M-V in C-PCM": -13.4}, {"member": "H₃O⁺ (hydrolysis)", "ωB97M-V": 73.6, "PBE0-D3(BJ)": 72.7, "r²SCAN-D4": 72.3, "LC-ωPBE-D3(BJ)": 74.2, "CCSD(T)": 79.4, "ωB97M-V in C-PCM": 69.2}, {"member": "HF", "ωB97M-V": 66.5, "PBE0-D3(BJ)": 68.9, "r²SCAN-D4": 60.5, "LC-ωPBE-D3(BJ)": 69.2, "CCSD(T)": 75.0, "ωB97M-V in C-PCM": 76.9}, {"member": "F⁻", "ωB97M-V": 41.0, "PBE0-D3(BJ)": 45.6, "r²SCAN-D4": 33.7, "LC-ωPBE-D3(BJ)": 54.1, "CCSD(T)": 41.3, "ωB97M-V in C-PCM": 45.0}, {"member": "HF₂⁻", "ωB97M-V": 45.0, "PBE0-D3(BJ)": 48.3, "r²SCAN-D4": 37.0, "LC-ωPBE-D3(BJ)": 54.2, "CCSD(T)": 49.9, "ωB97M-V in C-PCM": 43.7}, {"member": "H₃PO₄", "ωB97M-V": 49.8, "PBE0-D3(BJ)": 43.6, "r²SCAN-D4": 39.6, "LC-ωPBE-D3(BJ)": 45.4, "ωB97M-V in C-PCM": 53.8}], "agreement": {"margin": 4.0, "all methods": {"on_each_member's_sign": {"agree": 6, "disagree": 0, "too_close_to_tell": 1}, "on_each_pair's_order": {"agree": 16, "disagree": 3, "too_close_to_tell": 2}}, "PBE0-D3(BJ) against ωB97M-V": {"on_each_member's_sign": {"agree": 6, "disagree": 0, "too_close_to_tell": 1}, "on_each_pair's_order": {"agree": 17, "disagree": 1, "too_close_to_tell": 3}, "mean_difference": 0.371, "mean_absolute_difference_as_percent_of_the_mean_size": 7.9, "mean_absolute_difference_in_changes_between_members_as_percent_of_their_mean_size": 17.0}, "r²SCAN-D4 against ωB97M-V": {"on_each_member's_sign": {"agree": 7, "disagree": 0}, "on_each_pair's_order": {"agree": 18, "disagree": 0, "too_close_to_tell": 3}, "mean_difference": -6.71, "mean_absolute_difference_as_percent_of_the_mean_size": 12.9, "mean_absolute_difference_in_changes_between_members_as_percent_of_their_mean_size": 14.7}, "LC-ωPBE-D3(BJ) against ωB97M-V": {"on_each_member's_sign": {"agree": 6, "disagree": 0, "too_close_to_tell": 1}, "on_each_pair's_order": {"agree": 18, "disagree": 2, "too_close_to_tell": 1}, "mean_difference": 3.53, "mean_absolute_difference_as_percent_of_the_mean_size": 11.2, "mean_absolute_difference_in_changes_between_members_as_percent_of_their_mean_size": 24.2}, "ωB97M-V in C-PCM against ωB97M-V": {"on_each_member's_sign": {"agree": 7, "disagree": 0}, "on_each_pair's_order": {"agree": 19, "disagree": 1, "too_close_to_tell": 1}, "mean_difference": 1.03, "mean_absolute_difference_as_percent_of_the_mean_size": 9.7, "mean_absolute_difference_in_changes_between_members_as_percent_of_their_mean_size": 22.3}, "CCSD(T) against ωB97M-V": {"on_each_member's_sign": {"agree": 5, "disagree": 0, "too_close_to_tell": 1}, "on_each_pair's_order": {"agree": 14, "disagree": 0, "too_close_to_tell": 1}, "mean_difference": 5.33, "mean_absolute_difference_as_percent_of_the_mean_size": 10.2, "mean_absolute_difference_in_changes_between_members_as_percent_of_their_mean_size": 10.3}}}, {"quantity": "the free energy of the whole reaction with the neutral reagent, between separate molecules with no explicit water at 25 °C, in kJ/mol", "methods_and_checks": ["Each cluster is a free molecule, whose name gives the bond that breaks after a dash, or as atoms 1 and 2 of its SMILES, and one step's rate isn't a film's etch rate. The functionals' values are def2-TZVPD single points by PySCF 2.15.1, in SMD water unless another continuum is named, on B3LYP-D4's structures, which a learned potential proposed, and with B3LYP-D4's vibrations. Any CCSD(T) is Psi4 1.11's DLPNO, with MP2's correction to the basis limit and ωB97M-V's solvation. The separate reactants are the cluster alone, and the etchant with its waters, each at 1 mol/L but for water, which is pure.", "Against eight measured equilibria, ωB97M-V's net reactions are 28 kJ/mol (109%) too favourable for the four in which HF replaces a borate's OH, and 6 (47%) off on average for the rest.", {"for": ["HF"], "about": "Against the NBS tables (Wagman et al., J. Phys. Chem. Ref. Data 11, Suppl. 2, 1982), ωB97M-V in SMD hydrates a lone HF 14 kJ/mol (43%) too weakly, and a water 4 kJ/mol (16%) too strongly, which by itself makes the side with HF too high."}], "members": [{"member": "water", "ωB97M-V": -10.5, "PBE0-D3(BJ)": -11.5, "r²SCAN-D4": -11.2, "LC-ωPBE-D3(BJ)": -10.7, "CCSD(T)": -9.6, "ωB97M-V in C-PCM": -9.5}, {"member": "HF", "ωB97M-V": -24.8, "PBE0-D3(BJ)": -24.6, "r²SCAN-D4": -27.4, "LC-ωPBE-D3(BJ)": -23.5, "CCSD(T)": -23.3, "ωB97M-V in C-PCM": -20.8}, {"member": "H₃PO₄", "ωB97M-V": 6.8, "PBE0-D3(BJ)": 7.2, "r²SCAN-D4": 7.4, "LC-ωPBE-D3(BJ)": 7.4, "CCSD(T)": 6.7, "ωB97M-V in C-PCM": 8.0}], "agreement": {"margin": 4.0, "all methods": {"on_each_member's_sign": {"agree": 3, "disagree": 0}, "on_each_pair's_order": {"agree": 3, "disagree": 0}}, "PBE0-D3(BJ) against ωB97M-V": {"on_each_member's_sign": {"agree": 3, "disagree": 0}, "on_each_pair's_order": {"agree": 3, "disagree": 0}, "mean_difference": -0.133, "mean_absolute_difference_as_percent_of_the_mean_size": 3.8, "mean_absolute_difference_in_changes_between_members_as_percent_of_their_mean_size": 4.4}, "r²SCAN-D4 against ωB97M-V": {"on_each_member's_sign": {"agree": 3, "disagree": 0}, "on_each_pair's_order": {"agree": 3, "disagree": 0}, "mean_difference": -0.9, "mean_absolute_difference_as_percent_of_the_mean_size": 9.3, "mean_absolute_difference_in_changes_between_members_as_percent_of_their_mean_size": 10.1}, "LC-ωPBE-D3(BJ) against ωB97M-V": {"on_each_member's_sign": {"agree": 3, "disagree": 0}, "on_each_pair's_order": {"agree": 3, "disagree": 0}, "mean_difference": 0.567, "mean_absolute_difference_as_percent_of_the_mean_size": 5.0, "mean_absolute_difference_in_changes_between_members_as_percent_of_their_mean_size": 4.7}, "CCSD(T) against ωB97M-V": {"on_each_member's_sign": {"agree": 3, "disagree": 0}, "on_each_pair's_order": {"agree": 3, "disagree": 0}, "mean_difference": 0.767, "mean_absolute_difference_as_percent_of_the_mean_size": 5.9, "mean_absolute_difference_in_changes_between_members_as_percent_of_their_mean_size": 5.1}, "ωB97M-V in C-PCM against ωB97M-V": {"on_each_member's_sign": {"agree": 3, "disagree": 0}, "on_each_pair's_order": {"agree": 3, "disagree": 0}, "mean_difference": 2.07, "mean_absolute_difference_as_percent_of_the_mean_size": 14.7, "mean_absolute_difference_in_changes_between_members_as_percent_of_their_mean_size": 9.5}}}]}